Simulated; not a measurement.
{"formula": "CuFe2S4", "space_group": "R3m", "property": "altermagnetism and spin splitting", "method": {"name": "r²SCAN", "program": "dft", "known_error": "Its classing of a given order agreed with a second analysis for all 137 antiferromagnets in our tests, so it is as sure as the calculated order and structure."}, "notes": ["These values belong to the calculated collinear order, which may well not be the real one, and another order would have others.", "The remaining notes are on the crystal's structure and ground state.", "r²SCAN's large moments can open a gap in a chalcogenide or pnictide of Fe, Co or Ni that is really a metal, as FeSe is, though a real gap may also be over twice as wide.", "r²SCAN can choose the wrong magnetic order, or give one to a crystal that really has none."], "values": {"is_altermagnet": false, "largest_spin_moment_within_a_sphere_μB": 1.79}, "structure": {"cell": {"a": 6.756, "c": 16.516}, "sites": [["Cu", "3a", 0, 0, 0], ["Cu", "3a", 0, 0, 0.2498], ["Fe", "3a", 0, 0, 0.6143], ["Fe", "9b", 0.166, 0.834, 0.4578], ["S", "3a", 0, 0, 0.3841], ["S", "3a", 0, 0, 0.8641], ["S", "9b", 0.15, 0.85, 0.7077], ["S", "9b", 0.1768, 0.8232, 0.2008]], "relaxed_in": "r²SCAN", "starting_structure": "a calculated one from the Alexandria database"}, "ground_state": {"method": "r²SCAN", "program": "dft", "energy_above_hull_meV_per_atom": 88, "magnetic_order": "antiferromagnetic"}, "notes_on_the_results": {"notes": ["In the calculated order, spins are parallel out to 3.39 Å, and opposed in all of the Fe1–Fe2 pairs at 3.52 Å. An element's sites are numbered as they come in the structure. The real crystal's pattern can be another.", "It isn't an altermagnet, since a translation takes one spin's atoms to the other's, which makes the two spins' bands the same at every k-point. None of the orders that were searched is one.", "The remaining notes are on the crystal's structure and ground state.", "The crystal's relaxation began in space group Fd-3m with 14 atoms in the primitive cell, and didn't keep that symmetry.", "Against the structure on which the magnetic orders were first compared, the lowest one's relaxation shifts atoms by up to 0.13 Å."]}}